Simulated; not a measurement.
{"formula": "C4H14O6P2Sn", "space_group": "P2_1/c", "property": "lattice thermal conductivity", "of": {"temperature_K": 300}, "method": {"name": "the phonons' Boltzmann equation with three-phonon, four-phonon and isotope scattering, and wave-like tunnelling between branches, on forces from r²SCAN+rVV10", "program": "The DFT code, phono3py 4.13 and FourPhonon 1.3, with our own scripts for the force constants", "known_error": "In our tests near 300 K, some in PBEsol, crystals that were too anharmonic for this method or had imaginary modes came out at 0.3 to 4 times the measured value."}, "notes": ["An element's sites are numbered in the order in which the structure lists them.", "Wavevectors q are in the reciprocal axes of the conventional cell.", "The values leave out spin–orbit coupling.", "The remaining notes are on the crystal's structure and ground state.", "The gap in r²SCAN+rVV10 is typically 20 to 30% too narrow, by our tests."], "caution": "Some of these results are doubtful; see the notes after them.", "structure": {"cell": {"a": 5.157, "b": 16.126, "c": 7.79, "beta": 127.22}, "sites": [["Sn", "2a", 0, 0, 0], ["H", "4e", 0.1258, 0.209, 0.7978], ["H", "4e", 0.1425, 0.6065, 0.0237], ["H", "4e", 0.2829, 0.1904, 0.3112], ["H", "4e", 0.2486, 0.2243, 0.5151], ["H", "4e", 0.255, 0.6489, 0.6775], ["H", "4e", 0.4393, 0.5708, 0.883], ["H", "4e", 0.4399, 0.0823, 0.7866], ["C", "4e", 0.1389, 0.2266, 0.3439], ["C", "4e", 0.3565, 0.5866, 0.7211], ["P", "4e", 0.2527, 0.6046, 0.2384], ["O", "4e", 0.0454, 0.5416, 0.2479], ["O", "4e", 0.1914, 0.6959, 0.2835], ["O", "4e", 0.3831, 0.0942, 0.1109]], "relaxed_in": "r²SCAN+rVV10", "starting_structure": "a measured one from the Crystallography Open Database"}, "values": {"conductivity_W_per_m_K": null}, "ground_state": {"method": "r²SCAN+rVV10", "program": "dft", "energy_above_hull_meV_per_atom": 133, "magnetic_order": "none"}, "notes_on_the_results": {"notes": ["The conductivity isn't settled, since at 300 K the calculated widths of its phonons are on average 77.1% of their frequencies, counting none as over 100%, and we trust this perturbation theory only up to 8%. Without four-phonon scattering, whose calculated rates are unsure once they are so high, the mean width would be 9.8%. The fitted force constants give no imaginary phonon.", "Much of the heat would pass by tunnelling between modes, which this method overestimates in a crystal of weakly bound layers, chains or molecules. The solution itself came to 4.10 W/(m K), as a mean over directions. That and the figures below may be far off, and count as no values. In our tests, crystals that were too anharmonic mostly came out at 0.4 to 0.9 times their measured conductivities, but CuI at 4 times. The force constants were fitted to the forces in 70 randomly displaced supercells, with Born charges found by perturbation theory with r²SCAN.", "By direction, the solution came to 3.47 W/(m K) along a, 3.87 along b and 5.45 along c, and its principal values are 2.90, 3.87 and 5.52. The lowest lies 9° from the normal to b and c. The lowest isn't settled, since much of it is tunnelling between modes, which this method overestimates across weakly bound layers or chains. The middle principal value, 3.87, may be too high, since 100% of it is tunnelling between modes, which this method overestimates across weakly bound chains or molecules.", "The heat capacity is 1.89 MJ/(m³ K). In displacements as large as classical thermal motion's, the cubic forces are 16% of the harmonic ones. The strongest bonds set that figure, which says little of a loosely held atom. Over all the modes, most of which carry little heat, the phonons' widths are on average 77.1% of their frequencies, and would be 9.8% without four-phonon scattering. Four-phonon collisions make 80% of the scattering of those that carry the heat.", "Half of the heat is carried by phonons below 34 cm⁻¹, and nine tenths below 1047, in a spectrum that reaches 3162 and whose widest gap runs from 1498 to 2461. Half is carried by free paths of over 0.23 nm, in modes that hold 1.1% of the heat capacity. Half is carried by phonons that are faster than 1.7 km/s, and half by those that live longer than 0.23 ps. These medians follow whichever modes still carry the heat, so more scattering can raise them.", "By frequency, in steps of 200 cm⁻¹ from zero, the shares of the heat are 72, 1, 15, 0, 0 and 10%, with 1% above 1200. By branch, counted from the lowest at each wavevector, the first 6 carry 38, 8, 10, 3, 7 and 3%, and the other 156 together 31%.", "These are the 8 modes with the largest shares of the heat on this mesh of 63 wavevectors, each with its number of equivalent wavevectors, its frequency, speed and lifetime, and their joint share: branch 1 at q = (0, 1/3, 0), ×2, 12 cm⁻¹, 1.7 km/s, 3.9 ps, 24.9%; branch 3 at q = (0, 1/3, 0), ×2, 21 cm⁻¹, 2.0 km/s, 0.46 ps, 4.3%; branch 1 at q = (1/7, 1/3, 0), ×4, 26 cm⁻¹, 2.1 km/s, 0.11 ps, 3.8%; branch 1 at q = (1/7, 1/3, −1/3), ×4, 24 cm⁻¹, 1.3 km/s, 0.17 ps, 2.9%; branch 5 at q = (1/7, 0, 0), ×2, 49 cm⁻¹, 3.5 km/s, 0.04 ps, 2.5%; branch 2 at q = (0, 1/3, 0), ×2, 17 cm⁻¹, 2.4 km/s, 0.17 ps, 2.2%; branch 5 at q = (1/7, 1/3, −1/3), ×4, 43 cm⁻¹, 2.6 km/s, 0.03 ps, 2.0%; branch 3 at q = (1/7, 0, 0), ×2, 37 cm⁻¹, 1.8 km/s, 0.23 ps, 2.0%. The modes nearest Γ also stand for the longer waves that the mesh misses, so their shares, and those of the lowest frequencies, depend on the mesh. The four-phonon rates are sampled at random, so the lifetime and share of a mode that is scattered mostly that way can be far off.", "It would be 7% higher without four-phonon scattering, the same with one isotope of each element, and the same by relaxation times, which treat every collision as resisting the flow. Tunnelling between modes gives 100% of it, or 4.1 W/(m K), which is left out of the shares of the heat above. In grains of 100 nm, whose walls scatter every phonon, it is 4.10 W/(m K), or 100% as much. That includes 4.1 W/(m K) of tunnelling, which was calculated again with the walls' scattering added to the modes' widths. Of the heat in those grains, tunnelling aside, half is carried below 34 cm⁻¹ and nine tenths below 1047, and the lowest three branches carry 56%. Tunnelling isn't calculated again for the mean values without four-phonon scattering and with one isotope of each element, but is held at 4.1 W/(m K).", "By the fitted force constants, the lowest optical mode at Γ is 26 cm⁻¹, moving the atoms mostly along c, with 43% of its kinetic energy on Sn, 28% on O (11% on O1 and 10% on O3) and 18% on P; and the lowest mode of the waves that double the cell, at q = (0, 1/2, 0), is 18 cm⁻¹, moving the atoms mostly along c, with 38% of its kinetic energy on Sn, 28% on O (10% on O1), 18% on P and 12% on C. Under 40 cm⁻¹ the fit can be off by tens of cm⁻¹, and can hide a weak instability. A mode can be low because its atoms are heavy, so these shares needn't show which atom is held most loosely.", "At 300 K its phonons are strongly damped. Heat then also shifts their frequencies, which is left out, and can change the value by a third or more. The widths and the four-phonon share may be too high, and the conductivity too low, since the crystal has stiff bonds, with phonons up to 3162 cm⁻¹, and where such bonds swing, as in a molecular ion, this method can overstate four-phonon scattering. Hydrogen's zero-point motion is large, and its effect on the force constants is left out. In our test, r²SCAN gave LiH 1.5 times its measured conductivity, and NaH 3 times a pressed pellet's.", "In its harmonic spectrum, by frozen waves, a mode at Γ or on the zone's boundary is too soft, beside the calculation's noise, to be sure of its frequency or that it's real.", "The remaining notes are on the crystal's structure and ground state.", "Its volume ends 7% smaller than in the measured structure from which it began. The calculation leaves out thermal and zero-point expansion."]}, "run_times": {"this_property": ["Drawing of randomly displaced supercells: 9 s on 4 vCPUs (AMD EPYC).", "r²SCAN+rVV10 single point, 74 runs: from 4 s (162 atoms, 2 k-points) to 50 s (270 atoms, 4 k-points) on 16 vCPUs, summing to 24 min.", "r²SCAN DFPT permittivity and Born charges with their ground state (54 atoms, 18 k-points, further k-points of its own for the field's response): 13 s on 16 vCPUs (AMD EPYC).", "phono3py and FourPhonon, phonon Boltzmann transport with three-phonon scattering and randomly sampled four-phonon processes, after a fit of force constants to given forces (54 atoms, 63 three-phonon q-points): 22 min on 16 vCPUs (Intel Xeon).", "Together these used 12 vCPU-hours."]}}